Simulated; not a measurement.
{"film": "amorphous In–Ga–Zn oxide (In:Ga:Zn = 10:1:1)", "defect": "one added H", "method": "Plane-wave PAW DFT in VASP 6.6.1, with the potentials In_d, Ga_d_GW, Zn, O and H, at 450 eV, in a periodic amorphous cell of about 72 metal atoms, made self-consistent at the one k-point (¼, ¼, ¼). Each run begins with a rough one in PBEsol, which in a charged cell gives a BRMIX warning, as it starts from neutral atoms. Every run is a single point at a structure that r²SCAN relaxed in our DFT code, in a cell that a learned potential had quenched. A defect's structure is a minimum from a search about one site. It needn't be the lowest there, nor its charge the stable one. The cell has one defect for about 100 O, and a uniform background cancels any charge. Its O are matched to the perfect film's by the least movement, which also names any vacant site, and a distance from the defect is from the nearest of that site and its H. r²SCAN and LAK are meta-GGAs, and HSE06 is a screened hybrid. A quadrupole coupling, as NMR sees it, is C_Q = eQV_zz/h, where V_zz is the largest principal value in size of the electric field gradient at the nucleus, with the atoms at rest and no spin. η is that tensor's asymmetry, from 0 to 1, and near 1 the sign of C_Q means little. Q is 2.85783 for ²H, −25.58 for ¹⁷O, 772 for ¹¹⁵In, 107 for ⁷¹Ga and 122 for ⁶⁷Zn, in mb (Pyykkö, Mol. Phys. 116, 1328, 2018), the last good to 8%. The cores are frozen, so their polarisation is left out. The atoms described are any H, any hydroxyl's O, the nearest metal to any H on metal and, where electrons are trapped, the nearby metal or pair of metals whose spheres gain most s electrons in r²SCAN. Beside an H, those must also match the metals that hold the electrons in our DFT code. If that leaves no O or no metal, the most changed one is added, which is that within 4 Å whose 1s level the defect moves most, up or down. In, Ga and Zn count as bonded to O within 2.65, 2.35 and 2.5 Å, and to H within 2.45, 2.2 and 2.25, and H to O within 1.3.", "film's_making": "The film is modelled by 7 cubic, periodic and stoichiometric cells of 177 atoms, with no surface and no hydrogen of their own. A learned potential cooled each from a melt, at 30 K/ps from 1,900 to 700 K, at no pressure. Most compositions were cooled more slowly, but those like this one then tend to crystallise. 1 more of this film's cells was dropped for beginning to crystallise. r²SCAN relaxed the cells to zero pressure, though a cube keeps a shear stress of about 1 GPa, and aged them: it put a vacancy (neutral, and +2) or a proton at each O, or a hydride beside each metal atom, relaxed, undid that and relaxed again, and kept any form that was over 0.04 eV lower with no O–O or metal–metal bond. A wider search can still find lower ones. A sputtered or ALD film isn't made so, and its structure may differ.", "known_errors": "Against PySCF's r²SCAN with all electrons in 11 small molecules, the gradients at In, Ga and Zn were on average 10 to 12% too small with the usual potentials, and 2 to 4% with semicore ones, which free the next s and p shells. With either they were about 4% too small at O, and 3% too large at H. In four cells of amorphous InGaZnO₄, semicore potentials raised In's by 10%, Ga's by 9% and Zn's by 4%. No value here is corrected for that. In five defects' cells with the usual potentials, a cutoff of 600 eV or four k-points moved an element's in r²SCAN by under 1% on average. No larger cell was tried, and no second code has repeated a film.", "lab_check": "Against seven measured couplings of Zn, Ga and O in crystalline oxides and hydroxides, r²SCAN's median miss was 20%, which misses our bar of 15%, LAK's 20% and HSE06's 18%. r²SCAN's were 20 to 26% too small at three Ga, 43% at the one Zn, and up to 17% too large at three O. With semicore potentials, which we tried afterwards, its median miss was 18%. We found none at In or H, or in a film.", "series": "Quadrupole couplings: added H atoms in amorphous In–Ga–Zn oxide (In:Ga:Zn = 10:1:1)", "cell": {"name": "cell 7, site 121", "atoms_with_no_defect": "In60 Ga6 Zn6 O105", "side_Å": 13.43, "film's_density_g/cm³": 6.57}, "charge": "+1", "hydrogen_is": "a hydroxyl", "atoms_within_4_Å_of_the_defect_or_described_below,_by_their_numbers_in_this_cell,_xyz_in_Å": "H 177: 0.00 0.00 0.00; O 84: 0.63 -0.16 0.75; O 87: -1.40 0.37 -1.06; Zn 68: -0.26 -1.37 2.04; In 24: 1.86 1.59 -1.36; In 51: -2.83 0.38 0.46; In 2: -0.60 -0.62 -2.82; O 78: 1.53 2.48 0.49; In 41: 2.56 -1.30 0.88; O 82: 1.34 0.10 -2.71; In 5: 1.33 1.41 2.32; O 75: -2.25 -1.13 1.90; O 123: -0.45 -3.08 1.00; O 131: 1.90 -2.53 -0.89; O 121: 3.34 -0.12 -0.79; O 130: 0.13 0.13 3.49; O 105: -1.13 -2.50 -2.19; O 77: 0.06 2.98 -1.90; In 16: -1.93 2.16 -2.21; O 125: 3.11 0.35 2.06; In 31: 0.06 -3.73 -1.02; O 164: 1.47 -2.32 2.73; O 116: -3.11 2.40 -0.34", "nuclei": [{"nucleus": "²H of atom 177", "is": "a hydroxyl's H", "neighbours_(and_how_many_O_each_metal_has)": "nearest O at 0.988 and 1.79 Å; its O has Zn at 1.99 Å (5 O), In at 2.25 Å (6 O), In at 2.33 Å (5 O)", "C_Q_MHz": {"r²SCAN": 0.224, "LAK": 0.223, "HSE06": 0.225}, "η": {"r²SCAN": 0.04, "LAK": 0.04, "HSE06": 0.04}}, {"nucleus": "¹⁷O of atom 84", "is": "a hydroxyl's O", "neighbours_(and_how_many_O_each_metal_has)": "Zn at 1.99 Å (5 O), In at 2.25 Å (6 O), In at 2.33 Å (5 O); H at 0.988 Å", "from_the_defect_Å": 0.99, "in_the_perfect_film": "Zn at 1.91 Å (4 O), In at 2.13 Å (6 O), In at 2.21 Å (5 O), In at 2.50 Å (6 O)", "moved_from_there_Å": 0.28, "in_the_perfect_film_in_r²SCAN": {"C_Q_MHz": 2.03, "η": 0.62}, "C_Q_MHz": {"r²SCAN": -5.94, "LAK": -6.12, "HSE06": -6.02}, "η": {"r²SCAN": 0.1, "LAK": 0.09, "HSE06": 0.09}}, {"nucleus": "¹¹⁵In of atom 41", "is": "the most changed metal within 4 Å", "neighbours": "O at 2.09, 2.11, 2.19, 2.25, 2.26 and 2.37 Å; nearest metal Zn at 3.05 Å", "from_the_defect_Å": 3.0, "in_the_perfect_film": "O at 2.08, 2.12, 2.13, 2.18, 2.30 and 2.44 Å; nearest metal Zn at 3.00 Å", "moved_from_there_Å": 0.08, "in_the_perfect_film_in_r²SCAN": {"C_Q_MHz": -235, "η": 0.44}, "C_Q_MHz": {"r²SCAN": -158, "LAK": -157, "HSE06": -169}, "η": {"r²SCAN": 0.52, "LAK": 0.53, "HSE06": 0.52}}], "other_atoms_within_4_Å": {"columns": "the atom (and its neighbours), its distance from the defect in Å, C_Q in MHz in the perfect film in r²SCAN, the same here in r²SCAN, LAK and HSE06, and η here in r²SCAN", "rows": ["O 87 (In3) 1.79 -5.06 -4.30 -3.99 -4.54 0.67", "Zn 68 (5 O, was 4 O) 2.48 26.2 16.0 16.5 16.0 0.08", "In 24 (5 O, was 6 O) 2.80 -298 260 257 274 0.71", "In 51 (5 O) 2.89 285 285 279 303 0.38", "In 2 (5 O) 2.95 177 -210 -207 -221 0.57", "O 78 (In4) 2.96 2.20 -2.50 -2.36 -2.59 0.75", "O 82 (In3) 3.02 3.22 3.48 3.16 3.74 0.38", "In 5 (5 O) 3.03 -184 -190 -188 -202 0.97", "O 75 (In2GaZn) 3.15 -2.46 -2.25 -2.22 -2.29 0.85", "O 123 (In3Zn) 3.27 1.02 1.79 1.70 1.90 0.31", "O 131 (In4) 3.29 1.41 -1.42 -1.40 1.47 0.95", "O 121 (In4) 3.43 -3.19 -3.14 -2.98 -3.28 0.27", "O 130 (In3Zn) 3.49 3.22 3.28 3.14 3.39 0.71", "O 105 (In3) 3.51 3.42 3.50 3.23 3.68 0.82", "O 77 (In4) 3.53 -1.01 0.64 0.57 0.71 0.19", "In 16 (6 O) 3.64 -166 -110 -109 -119 0.57", "O 125 (In3) 3.74 5.20 5.76 5.33 6.07 0.60", "In 31 (6 O) 3.86 -295 -260 -258 -274 0.76", "O 164 (In3Zn, was In4) 3.87 -1.85 -2.27 -2.19 -2.41 0.40", "O 116 (In3Ga) 3.94 -2.30 -2.23 -2.09 -2.34 0.90"]}, "run_times": ["r²SCAN ground state, with core levels and field gradients, in VASP, 2 runs (177 to 178 atoms): 959 to 1,153 s each on 16 vCPUs (AMD EPYC).", "LAK ground state, with core levels and field gradients, in VASP (178 atoms): 832 s on 16 vCPUs (AMD EPYC).", "HSE06 ground state, with core levels and field gradients, in VASP (178 atoms): 2,276 s on 16 vCPUs (AMD EPYC)."]}